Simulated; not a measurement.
{"formula": "CrNi3Sb4", "space_group": "P-3m1", "property": "plasma frequency and Fermi velocity", "method": {"name": "r²SCAN", "program": "The DFT code and BoltzTraP2 26.3.1", "known_error": "In our tests on 28 metals, its plasma frequencies missed the measured ones by 13% in the median and were mostly too high, most of all in the magnets Fe and FeSn, at 1.7 and 2.6 times the measured."}, "notes": ["BoltzTraP2 interpolated the bands from 449 irreducible k-points. The sums over the Fermi surface are at 300 K, without spin–orbit coupling. The plasma frequency is Drude's, unscreened. All electrons are taken to have one mean free path λ, which isn't calculated. Correlations that make electrons heavier are left out.", "These are the figures of the magnetic order that is given, and can change much with that order.", "The remaining notes are on the crystal's structure and ground state.", "r²SCAN puts the magnetic metals Cr, Fe and Co too low in energy beside many of their compounds, so one that has been made can seem unstable, most of all where that element is among its competing phases.", "r²SCAN can give a metal moments that are too large, or that the real one lacks, and can choose the wrong order."], "caution": "The crystal's structure or ground state is in some doubt; see the notes after the results.", "structure": {"cell": {"a": 3.979, "c": 10.576}, "sites": [["Cr", "1a", 0, 0, 0], ["Ni", "1b", 0, 0, 0.5], ["Ni", "2c", 0, 0, 0.2572], ["Sb", "2d", "1/3", "2/3", 0.1457], ["Sb", "2d", "1/3", "2/3", 0.6199]], "relaxed_in": "r²SCAN", "starting_structure": "a calculated one from the Materials Project"}, "values": {"plasma_frequency_eV": 4.69, "rms_fermi_velocity_1e5_m_per_s": 5.91, "resistivity_times_mean_free_path_1e-16_ohm_m2": 14.3, "lowest_plasma_frequency_eV": 3.77, "highest_plasma_frequency_eV": 5.08, "resistivity_times_mean_free_path_along_best_axis_1e-16_ohm_m2": 12.3, "resistivity_times_mean_free_path_along_worst_axis_1e-16_ohm_m2": 21.0, "spin_polarisation_of_current_percent": 32}, "ground_state": {"method": "r²SCAN", "program": "dft", "energy_above_hull_meV_per_atom": 21, "magnetic_order": "ferromagnetic", "kind_of_order_is_decided_in_this_method": false}, "notes_on_the_results": {"notes": ["The plasma frequency is 5.08 eV in the ab plane and 3.77 along c, with a root mean square of 4.69.", "The resistivity times λ is 12.3 × 10⁻¹⁶ Ω m² in the ab plane and 21.0 along c, with a harmonic mean of 14.3.", "The mean plasma frequency is 3.81 eV for the majority spin and 2.73 eV for the minority spin, which add in squares. In these sums the two spins have 0.24 and 0.19 states per eV and atom, with root-mean-square velocities of 6.42 and 5.19 × 10⁵ m/s. With one relaxation time, the current's spin polarisation is 32%, in favour of the majority spin.", "The remaining notes are on the crystal's structure and ground state.", "The magnetic order is undecided, since the lowest states are too close to rank with confidence."]}, "run_times": {"this_property": ["r²SCAN single point with band energies, 5 runs (8 atoms, 882 k-points, spin-polarised): from 17 s (bands at 69 k-points) to 30 s (bands at 449 k-points) on 16 vCPUs (AMD EPYC), summing to 2.1 min.", "BoltzTraP2, band interpolation and Boltzmann transport, 3 runs (8 atoms, 17 bands): from 9 s (69 irreducible k-points) to 15 s (181 irreducible k-points) on 4 vCPUs (AMD EPYC), summing to 37 s.", "Together these used 36 vCPU-minutes."]}}